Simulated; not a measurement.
{"material": "amorphous SiO₂/largely crystalline HfO₂ with an oxide layer of W, at 10.9×10¹⁴ cations/cm²", "family": "thinner and thicker dipole layers between amorphous silica and largely crystalline hafnia", "design": {"dopant": "W", "codopant": null, "share": 50, "cations": 12}, "added_cations_1e14_per_cm2": {"W": 10.88}, "method": "Learned potentials made this structure. NEP89 quenched the two films, and PET-MAD relaxed them, and then, with every mass set to 25 u, melted the middle of the stack at 5000 K, held it at 3200 K for 4.5 ps, cooled it to 1400 K in 9 ps and then to 100 K, and relaxed it. r²SCAN at 500 eV (PAW, Γ point, dipole correction) then relaxed it for up to 12 steps, towards 0.12 eV/Å. Atoms tagged 0 stayed where the potentials put them, and those tagged 2 moved as one body. The undoped stacks' and crystalline oxides' values were calculated beforehand in the DFT code, with the same PAW files. A threshold shift is the vacuum step of a blank, which is the same stack with a layer of HfO₂, less this stack's. Each film's order is measured by the strongest Bragg peak of its outermost 12 cations, which is 1 in a perfect crystal. With only that many atoms, even a glass has a sizeable peak by chance. They are mostly atoms that are held during the melt, so either film can be less ordered nearer the layer. A cell counts only if a chain of bonds to oxygen joins the silica to the hafnia. By our own rule, a bond is within 1.25 times the sum of two covalent radii, or 3.1 Å for Ag, Cd, Hg, Tl, Pb, Bi and Po. This test wasn't applied to the blank's cells, or to those of the check against measurements. The blank's layer has as many cations as this one. What HSE06 adds to the blank is taken from a blank with eight.", "check_against_measurements": "At this dose the method failed its check. With La, Al and Y, mean shifts from the blank were 0.37 V off, where predicting no shift gives 0.29, though the three came out in the measured order. From the stack with no layer, which wasn't the check's zero, they were 0.20 V off. The measured values were interpolated or scaled from other doses, and the other elements and quantities are unchecked at this one. No measured shift was compared for W.", "limits": "There is no silicon channel, gate metal or fixed charge, and the layer was put at the interface by hand. The potentials have no explicit long-range electrostatics. PET-MAD's energies favour large dipoles more than r²SCAN's do, so it probably exaggerates differences between layers. The slab's free faces can set its gap. The melt's height is fixed by an assumed volume for each oxide, which the added thickness mostly repeats.", "zero_of_the_shifts": "The blank only adds HfO₂ to HfO₂, which should shift nothing, yet its vacuum step lies 0.41 ± 0.05 V from that of the stack with no layer, for an unknown cause. So the zero of these shifts is unsure by about that much, and those from the blank were mostly more negative than the measured ones. This layer's mean shift is negative from the blank and positive from the stack with no layer, so the calculation doesn't show which way it moves a threshold.", "threshold_shift_of_all_cells_V": {"mean": -0.392, "standard_error": 0.086, "cells": 108, "mean_from_the_stack_with_no_layer": 0.01}, "r2SCAN": {"vacuum_step_hafnia_less_silica_eV": -1.507, "slab_gap_eV": 2.428, "highest_filled_state_shares": {"O": 0.98, "Si": 0.0, "Hf": 0.0, "W": 0.02}, "lowest_empty_state_shares": {"O": 0.37, "Si": 0.0, "Hf": 0.06, "W": 0.56}, "threshold_shift_V": -0.339, "largest_force_left_eV_per_angstrom": 0.118, "dopants": {"W": {"effective_coordination_number": 4.48, "oxygen_bond_angstrom": 1.831, "share_of_its_oxygens_on_Si": 0.12, "share_of_its_oxygens_on_Hf": 0.55}}, "strongest_Bragg_peak_of_the_outermost": {"Hf": 1.0, "Si": 0.56}, "fewest_bonds_to_cut_to_part_the_films": 5, "Si_O_Si_bridges": 45, "oxygens_on_one_Si": 6, "O_O_bonds": 0}, "structure_from_the_learned_potentials": {"cell_angstrom": [10.5, 10.5, 33.0], "elements": "O O Si O O O O Si Si O O Si O O O Si O O Si Si Si O O Si O O O Si O O Si Si O O O O O Si Si O O O Si Si O O Si O O Si O O O O O O O O O Si O Si Si O O O O Si Si O O Si O Hf O Hf O Hf Hf O O Hf Hf O O O O Hf O O O O O O O Hf O Hf O Hf O Hf O O Hf O O Hf O O O Hf O Hf O O O O O Hf O O O Hf O O O O Hf Hf O Hf Hf Hf O O O Hf O O O O O Hf O O O W W W O O W O O O O O W O O O W O W O O W O W O O O W O O O O O O O O W O O O W O O O O O", "tags": "011101000101001110010010000011001100010010101110111010100001101011110111112211121121222211222112111112122111222222221111121112121221121222211222111111111111111111111111111111111111111111111111", "positions_angstrom": [[2.293, 9.936, 7.356], [7.961, 0.64, 10.091], [5.553, 9.146, 11.438], [2.224, 3.162, 12.846], [10.026, 10.475, 7.562], [9.986, 8.624, 11.479], [7.614, 9.796, 6.253], [3.198, 8.731, 6.762], [0.568, 2.601, 8.83], [3.663, 1.047, 12.517], [9.346, 1.275, 5.465], [3.179, 10.076, 12.981], [1.461, 1.271, 8.837], [9.196, 4.045, 5.596], [4.826, 3.337, 13.155], [6.673, 6.802, 9.778], [6.442, 6.775, 13.347], [6.15, 9.936, 8.408], [1.002, 10.329, 8.256], [9.07, 3.529, 12.985], [3.392, 6.002, 7.638], [3.493, 7.612, 7.915], [7.754, 4.458, 13.052], [0.441, 7.893, 5.962], [5.853, 1.203, 6.447], [0.282, 7.858, 7.603], [1.754, 5.787, 7.705], [6.083, 5.442, 6.904], [5.668, 7.967, 10.335], [5.487, 0.105, 10.742], [0.398, 6.431, 8.414], [9.341, 2.633, 6.385], [6.65, 5.649, 10.929], [3.812, 3.056, 10.702], [2.081, 8.043, 5.69], [0.166, 2.857, 7.287], [4.703, 9.292, 6.28], [2.958, 4.218, 9.942], [6.062, 10.117, 6.792], [10.09, 9.16, 5.381], [0.852, 4.495, 16.302], [6.029, 2.026, 8.908], [1.436, 4.535, 12.451], [9.2, 10.286, 6.156], [1.046, 9.442, 9.63], [1.545, 3.737, 9.349], [0.604, 9.729, 11.166], [9.614, 5.577, 7.818], [10.378, 0.65, 11.293], [3.637, 2.619, 12.265], [9.724, 2.565, 9.726], [6.267, 6.156, 8.347], [10.382, 4.096, 12.192], [4.55, 5.86, 6.437], [1.776, 9.713, 12.271], [10.116, 6.56, 5.45], [7.469, 5.895, 6.131], [5.995, 3.833, 6.908], [8.076, 2.392, 7.365], [6.437, 0.583, 9.542], [4.258, 8.994, 12.39], [9.087, 5.544, 6.241], [9.121, 1.52, 10.808], [3.85, 4.76, 8.608], [0.159, 6.588, 9.989], [8.831, 6.495, 12.06], [2.355, 5.142, 11.197], [9.41, 7.298, 10.803], [6.465, 2.39, 7.39], [8.565, 2.242, 12.138], [8.176, 7.462, 9.736], [7.364, 5.867, 12.393], [10.046, 4.621, 23.866], [8.102, 0.524, 23.389], [4.703, 0.4, 25.61], [8.195, 1.661, 27.189], [4.411, 4.697, 19.27], [10.129, 3.2, 22.03], [1.29, 5.9, 23.48], [6.441, 2.812, 27.618], [10.063, 7.168, 24.085], [6.631, 8.235, 22.208], [9.941, 4.247, 26.087], [5.024, 7.332, 18.298], [4.702, 5.649, 25.604], [9.948, 0.371, 27.563], [1.192, 0.405, 25.605], [4.697, 6.909, 27.186], [3.027, 7.025, 23.124], [7.484, 8.125, 17.494], [9.951, 8.062, 27.616], [8.198, 8.377, 25.803], [4.7, 8.376, 25.797], [6.37, 4.429, 23.908], [6.988, 0.153, 18.378], [4.696, 1.661, 27.189], [9.728, 1.654, 23.381], [4.779, 5.837, 23.434], [6.493, 9.64, 23.844], [6.4, 2.959, 22.13], [6.389, 1.636, 23.64], [1.193, 1.662, 27.188], [6.631, 8.558, 20.145], [1.192, 3.129, 25.796], [1.194, 6.912, 27.183], [3.668, 2.094, 23.429], [9.932, 9.682, 23.993], [5.888, 0.865, 16.694], [6.452, 0.371, 27.561], [4.695, 3.123, 25.794], [2.944, 5.62, 27.548], [9.948, 9.499, 26.09], [8.191, 5.655, 25.606], [2.944, 4.242, 26.084], [8.192, 3.128, 25.798], [1.187, 5.652, 25.603], [6.484, 6.947, 23.8], [2.938, 4.611, 23.956], [8.195, 3.878, 22.362], [8.626, 1.016, 19.693], [1.367, 2.309, 22.831], [2.945, 8.059, 27.614], [2.845, 0.188, 21.76], [4.647, 0.255, 23.32], [7.709, 1.289, 21.479], [6.446, 5.62, 27.562], [2.864, 9.832, 24.024], [6.445, 8.061, 27.619], [2.782, 8.563, 21.563], [6.451, 9.495, 26.092], [8.203, 0.404, 25.607], [1.181, 0.405, 23.413], [8.133, 5.545, 23.54], [6.444, 4.246, 26.088], [1.406, 4.515, 21.937], [9.943, 2.813, 27.616], [2.945, 0.37, 27.556], [8.197, 6.909, 27.19], [2.944, 2.811, 27.614], [8.449, 9.385, 22.051], [4.72, 8.946, 22.237], [1.197, 8.379, 25.792], [9.942, 5.621, 27.558], [2.948, 9.495, 26.089], [0.754, 9.465, 22.017], [7.592, 1.932, 16.131], [0.712, 7.124, 21.859], [4.96, 6.223, 19.756], [3.316, 8.409, 15.715], [4.792, 3.824, 14.967], [3.461, 6.992, 20.433], [2.47, 7.685, 14.387], [1.442, 5.942, 15.543], [4.928, 9.631, 17.168], [3.013, 2.653, 20.676], [6.963, 5.826, 19.227], [4.663, 2.281, 15.906], [5.148, 1.291, 21.365], [3.913, 0.939, 20.014], [2.691, 6.983, 16.733], [9.416, 3.232, 14.562], [1.939, 9.47, 16.887], [9.902, 8.212, 22.619], [6.258, 10.213, 15.023], [9.078, 2.927, 16.383], [8.409, 2.52, 18.46], [10.35, 1.878, 16.827], [1.21, 9.942, 18.473], [10.142, 1.921, 20.554], [2.91, 3.322, 22.326], [8.678, 4.54, 17.306], [5.026, 7.908, 15.256], [6.829, 3.431, 20.14], [6.244, 8.846, 18.381], [4.737, 1.515, 18.561], [5.711, 6.386, 21.546], [1.34, 5.528, 13.697], [1.645, 8.719, 19.632], [9.931, 10.184, 18.718], [9.402, 4.62, 20.208], [8.488, 6.973, 22.084], [2.093, 0.866, 19.061], [6.59, 8.552, 14.238], [3.244, 10.033, 14.61], [6.828, 9.189, 12.474], [4.116, 9.688, 19.808], [8.036, 4.374, 19.148], [6.24, 4.578, 15.458], [3.466, 4.913, 15.295], [0.131, 7.003, 15.777], [4.618, 4.186, 22.094], [8.123, 8.273, 14.86]]}, "structure_after_r2SCAN": {"cell_angstrom": [10.5, 10.5, 33.0], "elements": "O O Si O O O O Si Si O O Si O O O Si O O Si Si Si O O Si O O O Si O O Si Si O O O O O Si Si O O O Si Si O O Si O O Si O O O O O O O O O Si O Si Si O O O O Si Si O O Si O Hf O Hf O Hf Hf O O Hf Hf O O O O Hf O O O O O O O Hf O Hf O Hf O Hf O O Hf O O Hf O O O Hf O Hf O O O O O Hf O O O Hf O O O O Hf Hf O Hf Hf Hf O O O Hf O O O O O Hf O O O W W W O O W O O O O O W O O O W O W O O W O W O O O W O O O O O O O O W O O O W O O O O O", "tags": "011101000101001110010010000011001100010010101110111010100001101011110111112211121121222211222112111112122111222222221111121112121221121222211222111111111111111111111111111111111111111111111111", "positions_angstrom": [[2.293, 9.936, 7.356], [7.999, 0.58, 10.019], [5.611, 9.087, 11.368], [2.255, 3.042, 12.784], [10.026, 10.475, 7.562], [10.002, 8.589, 11.485], [7.614, 9.796, 6.253], [3.198, 8.731, 6.762], [0.568, 2.601, 8.83], [3.696, 0.95, 12.474], [9.346, 1.275, 5.465], [3.238, 9.971, 12.923], [1.461, 1.271, 8.837], [9.196, 4.045, 5.596], [4.884, 3.218, 13.062], [6.724, 6.758, 9.762], [6.478, 6.606, 13.231], [6.15, 9.936, 8.408], [1.002, 10.329, 8.256], [9.131, 3.401, 12.914], [3.392, 6.002, 7.638], [3.493, 7.612, 7.915], [7.832, 4.343, 13.011], [0.441, 7.893, 5.962], [5.853, 1.203, 6.447], [0.282, 7.858, 7.603], [1.754, 5.787, 7.705], [6.083, 5.442, 6.904], [5.686, 7.898, 10.282], [5.546, 0.077, 10.746], [0.398, 6.431, 8.414], [9.341, 2.633, 6.385], [6.745, 5.545, 10.846], [3.808, 2.973, 10.635], [2.081, 8.043, 5.69], [0.166, 2.857, 7.287], [4.703, 9.292, 6.28], [2.968, 4.183, 9.929], [6.062, 10.117, 6.792], [10.09, 9.16, 5.381], [0.991, 4.287, 16.329], [6.029, 2.026, 8.908], [1.463, 4.42, 12.423], [9.2, 10.286, 6.156], [1.061, 9.415, 9.61], [1.542, 3.741, 9.342], [0.634, 9.676, 11.152], [9.614, 5.577, 7.818], [10.421, 0.607, 11.263], [3.666, 2.517, 12.195], [9.722, 2.534, 9.714], [6.267, 6.156, 8.347], [10.421, 3.979, 12.104], [4.55, 5.86, 6.437], [1.822, 9.62, 12.237], [10.116, 6.56, 5.45], [7.469, 5.895, 6.131], [5.995, 3.833, 6.908], [8.076, 2.392, 7.365], [6.458, 0.58, 9.527], [4.327, 8.912, 12.321], [9.087, 5.544, 6.241], [9.149, 1.445, 10.761], [3.85, 4.76, 8.608], [0.201, 6.567, 9.991], [8.9, 6.399, 12.028], [2.4, 5.08, 11.213], [9.446, 7.262, 10.798], [6.465, 2.39, 7.39], [8.564, 2.13, 12.092], [8.214, 7.442, 9.736], [7.451, 5.726, 12.31], [10.258, 4.112, 23.622], [8.303, 0.012, 23.148], [4.909, -0.121, 25.364], [8.401, 1.141, 26.942], [4.617, 4.277, 18.935], [10.33, 2.703, 21.808], [1.487, 5.402, 23.236], [6.647, 2.292, 27.371], [10.24, 6.652, 23.844], [6.815, 7.738, 21.951], [10.147, 3.727, 25.84], [5.209, 6.92, 18.042], [4.908, 5.129, 25.358], [10.154, -0.15, 27.317], [1.397, -0.116, 25.359], [4.903, 6.388, 26.94], [3.224, 6.52, 22.871], [7.59, 7.794, 17.228], [10.156, 7.542, 27.369], [8.404, 7.857, 25.556], [4.905, 7.856, 25.551], [6.562, 3.928, 23.668], [7.128, -0.212, 18.174], [4.901, 1.141, 26.942], [9.946, 1.119, 23.131], [4.98, 5.35, 23.186], [6.699, 9.126, 23.595], [6.589, 2.456, 21.918], [6.599, 1.129, 23.43], [1.398, 1.142, 26.941], [6.795, 8.12, 19.904], [1.398, 2.608, 25.55], [1.4, 6.392, 26.936], [3.879, 1.595, 23.208], [10.133, 9.152, 23.747], [5.987, 0.574, 16.533], [6.657, -0.149, 27.314], [4.9, 2.603, 25.548], [3.15, 5.099, 27.302], [10.153, 8.979, 25.843], [8.396, 5.134, 25.359], [3.149, 3.722, 25.837], [8.398, 2.608, 25.552], [1.392, 5.132, 25.356], [6.684, 6.441, 23.553], [3.133, 4.112, 23.717], [8.393, 3.353, 22.17], [8.769, 0.595, 19.455], [1.576, 1.801, 22.587], [3.151, 7.539, 27.368], [3.023, -0.294, 21.537], [4.848, -0.248, 23.093], [7.89, 0.796, 21.265], [6.651, 5.099, 27.316], [3.068, 9.322, 23.781], [6.651, 7.541, 27.373], [2.976, 8.071, 21.306], [6.656, 8.974, 25.845], [8.409, -0.116, 25.361], [1.384, -0.102, 23.164], [8.328, 5.044, 23.3], [6.649, 3.726, 25.842], [1.613, 4.017, 21.701], [10.148, 2.293, 27.369], [3.151, -0.15, 27.31], [8.402, 6.389, 26.944], [3.15, 2.291, 27.368], [8.655, 8.882, 21.794], [4.906, 8.457, 21.998], [1.403, 7.859, 25.546], [10.147, 5.1, 27.312], [3.154, 8.975, 25.843], [0.941, 8.966, 21.774], [7.697, 1.631, 15.96], [0.898, 6.61, 21.618], [5.145, 5.792, 19.479], [3.457, 8.167, 15.551], [4.879, 3.603, 14.896], [3.629, 6.506, 20.179], [2.62, 7.429, 14.24], [1.55, 5.725, 15.552], [5.031, 9.315, 17.007], [3.21, 2.2, 20.45], [7.155, 5.44, 19.071], [4.787, 2.023, 15.78], [5.336, 0.783, 21.15], [4.064, 0.47, 19.825], [2.877, 6.76, 16.63], [9.524, 3.044, 14.459], [2.027, 9.17, 16.683], [10.093, 7.7, 22.372], [6.348, 10.0, 14.862], [9.198, 2.589, 16.24], [8.595, 2.15, 18.261], [10.491, 1.533, 16.594], [1.329, 9.512, 18.299], [10.306, 1.46, 20.314], [3.11, 2.831, 22.113], [8.85, 4.213, 17.176], [5.166, 7.675, 15.095], [7.034, 2.989, 19.952], [6.364, 8.486, 18.161], [4.869, 1.134, 18.403], [5.869, 5.922, 21.306], [1.324, 5.341, 13.713], [1.793, 8.241, 19.393], [10.045, 9.755, 18.524], [9.597, 4.185, 20.052], [8.68, 6.464, 21.841], [2.228, 0.409, 18.922], [6.718, 8.35, 14.082], [3.338, 9.842, 14.541], [6.93, 9.043, 12.344], [4.278, 9.221, 19.567], [8.227, 3.988, 18.986], [6.304, 4.388, 15.405], [3.51, 4.626, 15.243], [0.272, 6.814, 15.846], [4.814, 3.695, 21.855], [8.272, 8.084, 14.654]]}, "notes_on_the_results": {"note": "This is one small cell. Its step scatters from cell to cell by 0.6 to 1.2 V, depending on the layer, so only the mean of many is a prediction. A state's shares are as the DFT code divides it among the atoms, and another division would give other shares. In 25 of the 108 cells in the mean, cutting 3 bonds or fewer would part the two films. The other 83 have a mean shift of −0.36 ± 0.10 V."}, "run_times": ["melt and quench of 2 cells with the learned potential PET-MAD, 64 runs (192 atoms): 2,823 to 6,207 s each on 4 vCPUs (AMD EPYC, Intel Xeon).", "r²SCAN relaxation, 128 runs (192 atoms): 179 to 1,510 s each on 16 vCPUs (AMD EPYC, Intel Xeon).", "HSE06 single point, 4 runs (192 atoms): 663 to 1,367 s each on 16 vCPUs (AMD EPYC, Intel Xeon)."]}